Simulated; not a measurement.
{"material": "A free film of monoclinic (P2₁/c) Hf0.5Zr0.5O2 with (-101) faces, 8 layers of cations thick, at its crystal's own lattice, with 1 × (NH3 taken up) on each face of the cell", "series": ["A free film of monoclinic (P2₁/c) Hf0.5Zr0.5O2 with (-101) faces, 8 layers of cations thick, at its crystal's own lattice, with both faces ended alike. What changes is the ending.", "A free film of a compound in the phase monoclinic (P2₁/c) with (-101) faces, 8 layers of cations thick, at its crystal's own lattice, with 1 × (NH3 taken up) on each face of the cell. What changes is the compound.", "A free film of Hf0.5Zr0.5O2 with faces that come from the fluorite cube's {110}, 8 layers of cations thick, at its crystal's own lattice, with 1 × (NH3 taken up) on each face of the cell. What changes is the phase and its face.", "A free film of monoclinic (P2₁/c) Hf0.5Zr0.5O2 with (-101) faces, 8 layers of cations thick, at its crystal's own lattice, with n × (NH3 taken up) on each face of the cell. What changes is the number n."], "method": "Plane-wave PAW DFT in VASP 6.6.1, with static nuclei and a 600 eV cutoff, on a neutral periodic film of Hf8Zr8O32H6N2 with 14 Å of vacuum and a dipole correction. It was cut from the crystal's r²SCAN+rVV10 structure (indexed on a cell of 5.107, 5.209 and 5.268 Å at 90.0°, 99.2° and 90.0°), with a face of 5.209 × 6.726 Å at 90.0°. Hf and Zr fill alternate planes, which cross the film. Energies are on a 2×1 k-mesh that is shifted off Γ. Levels are on a 2×2 one with Γ, which can miss a band's edge, and so are HSE06's energies, as differences from r²SCAN+rVV10's. One-shot HSE06 is HSE06's energy and levels on r²SCAN+rVV10's orbitals, without self-consistency. There is no vibrational energy, substrate or electrode. The learned potential PET-MAD, with an electrostatic term of ours, relaxed 694 arrangements of a face on 2 cuts of the crystal, with the inside held, and then 64 whole films. It also relaxed 10 starts made from the forms that like films take at another thickness or strain, in a smaller cell or in a like compound, or from its own with Hf and Zr exchanged. This film comes from such a start. With steps from PET-MAD, r²SCAN+rVV10 relaxed 6 structures, and this is the lowest that keeps the phase. The others ended +0.14, +0.27, +0.34, +0.37 and +0.40 eV from it. No larger cell was searched, and no other phase unless this film or a like one fell into it. Every atom was free, with no symmetry. The other functionals' values are single points on that structure and on its crystal's. By our own marks, a film keeps its phase if at most a twentieth of its middle layers' bonds break, as few are new, and as vectors they lie within 0.42 Å of the crystal's on average. A bond that moves by over 1.2 Å counts as broken.", "known_errors": ["r²SCAN+rVV10's adsorption energies of water, with no vibrations, against 10 heats measured on oxides' powders: 39% off on average (our mark is 25%), and 10 are too large in size; the changes between them are 59% off (mark 50%), and 26 of 33 go the right way. This missed our marks.", "r²SCAN+rVV10's adsorption energies of water and ammonia, with no vibrations, against 6 from thermal desorption off single faces of TiO2 and MgO: 24% off on average (our mark is 25%), and 5 are too large in size; the changes between them are 40% off (mark 50%), and 6 of 6 go the right way. This met our marks.", "r²SCAN+rVV10's surface energies with water, against 7 measured on powders: 62% off on average (our mark is 25%), and 0 are too large in size; the changes between them are 92% off (mark 50%), and 13 of 17 go the right way. This missed our marks.", "The crystals' ionisation energies in HSE06, one-shot or self-consistent, against 9 from photoemission on oxides and GaN: 7% off on average (our mark is 10%), and 3 are too large in size; the changes between them are 71% off (mark 50%), and 24 of 27 go the right way. This missed our marks.", "A search with twice the effort, from another seed, found a lower form, by over 0.02 J/m², in 3 of 34 films with an ending or moved ions that keep their phase. The largest gain was 0.09 J/m², or 8% of their mean surface energy.", "The records give the forms so found, but a film with no such start may have missed as much.", "With hydrogen on the faces, the levels depend on which of several nearly tied arrangements is lowest. In 33 of our first 94 watered films with several forms, those within 0.1 eV of each other differed by over 0.5 eV in the vacuum's step, and by up to 1.9 eV, or 30% of an ionisation energy.", "In PBEsol, Quantum ESPRESSO's energies for each area differ from VASP's by 1.1% on average, in 82 of our bare films.", "On average over the 306 of our bare Hf0.5Zr0.5O2 films that had both, one-shot HSE06 differs from self-consistent HSE06 by 0.2% in the energy for each area, +0.05 eV (+0.6%) in the ionisation energy and +0.13 eV (+2.4%) in the gap."], "thickness_at_the_crystal's_density_nm": 1.58, "r²SCAN+rVV10_phase": "Of the 78 bonds that its middle has as cut, it has broken 0, and it has made 0 new. As vectors they lie 0.06 Å from the crystal's. The coordination there is 6.7. So it keeps its phase.", "energies": {"about": "The film's energy over that of its crystal and the gases, for the area of its two faces, so it's their mean. The cell takes up 2 NH3, as free molecules at 0 K.", "surface_energy_J_per_m2": {"r²SCAN+rVV10": 1.116, "r²SCAN": 0.973, "PBEsol": 0.868, "LDA": 0.9, "one-shot HSE06": 0.93, "HSE06": 0.923, "spread_as_percent_of_the_main_value": 22}, "the_compound's_usual_phase": "monoclinic (P2₁/c)", "the_film's_energy_over_that_phase's_crystal_and_the_gases_meV_per_cation": {"r²SCAN+rVV10": 305.1, "r²SCAN": 265.9, "PBEsol": 237.3, "LDA": 246.1, "one-shot HSE06": 254.3, "HSE06": 252.3}, "coverage": "2.85 × (NH3 taken up) per nm²", "energy_of_the_change_from_the_bare_film_eV": {"for": "each (NH3 taken up)", "r²SCAN+rVV10": -1.334, "r²SCAN": -1.214, "PBEsol": -1.169, "LDA": -1.482, "one-shot HSE06": -1.058, "HSE06": -1.067, "methods_agree_on_the_sign": "yes"}}, "r²SCAN+rVV10_stress": {"about": "The film's stress beyond its crystal's, as the mean of its two faces. It's positive where a face would shrink, and x is along the cell's first axis.", "surface_stress_N_per_m": {"xx": -1.78, "yy": 4.19, "xy": 0.0}}, "levels_eV": {"the_top's_vacuum_over_the_bottom's": {"r²SCAN+rVV10": 0.0, "r²SCAN": 0.0, "PBEsol": 0.0, "LDA": 0.0, "HSE06": 0.0}, "about_the_edges": "Against the vacuum beside each face. The film's own edges are its last filled and first empty levels, wherever in the film they lie. The crystal's edges are those of the bulk, placed by the mean potential at the middle layers' cations, so they leave out surface states and confinement.", "the_film's_own_edges": {"r²SCAN+rVV10": {"top": {"ionisation_energy": 5.6, "electron_affinity": 1.33}, "bottom": {"ionisation_energy": 5.6, "electron_affinity": 1.33}, "gap": 4.27}, "one-shot HSE06": {"top": {"ionisation_energy": 6.34, "electron_affinity": 0.95}, "bottom": {"ionisation_energy": 6.34, "electron_affinity": 0.95}, "gap": 5.39}, "HSE06": {"top": {"ionisation_energy": 6.27, "electron_affinity": 1.03}, "bottom": {"ionisation_energy": 6.27, "electron_affinity": 1.03}, "gap": 5.24}}, "the_crystal's_edges": {"r²SCAN+rVV10": {"top": {"ionisation_energy": 5.62, "electron_affinity": 1.35}, "bottom": {"ionisation_energy": 5.62, "electron_affinity": 1.36}, "gap": 4.27}, "one-shot HSE06": {"top": {"ionisation_energy": 6.35, "electron_affinity": 0.91}, "bottom": {"ionisation_energy": 6.36, "electron_affinity": 0.91}, "gap": 5.45}, "HSE06": {"top": {"ionisation_energy": 6.29, "electron_affinity": 0.93}, "bottom": {"ionisation_energy": 6.29, "electron_affinity": 0.93}, "gap": 5.35}}, "change_in_the_crystal's_ionisation_energy_from_the_bare_film_as_the_faces'_mean": {"r²SCAN+rVV10": -1.08, "one-shot HSE06": -1.09, "HSE06": -1.08, "methods_agree_on_the_sign": "yes"}}, "r²SCAN+rVV10_structure": {"about": "Coordinations are Hoppe's effective ones, with their weighted bond lengths. An anion's charge is Bader's, with its hydrogens'. A face's anions are those down to 1.2 Å under its outer layer of cations.", "space_group_within_0.05_A": "P2_1", "its_cut_leaves_two_like_faces": true, "the_crystal": {"coordination": 6.7, "bond_A": 2.134, "bader_charge_e": 2.66, "anions": ["4 O on 3 cations at 2.09 Å, -1.31 e", "4 O on 4 cations at 2.20 Å, -1.36 e"]}, "layers_of_cations_from_the_top": {"coordination": [5.7, 6.9, 6.7, 6.8, 6.8, 6.7, 6.9, 5.7], "bond_A": [2.119, 2.132, 2.136, 2.135, 2.134, 2.137, 2.132, 2.12], "bader_charge_e": [2.59, 2.66, 2.66, 2.66, 2.66, 2.66, 2.66, 2.59]}, "spacings_between_them_A": [1.852, 1.955, 1.995, 1.952, 1.995, 1.955, 1.852], "their_changes_from_the_crystal's_percent": [-6.4, -0.8, 0.9, -1.0, 0.9, -0.8, -6.4], "each_face's_anions_and_any_foreign_ones_inside": {"top": ["1 NH3 on 1 cation at 2.39 Å, +0.05 e", "1 O on 2 cations at 2.05 Å, -1.29 e", "4 O on 3 cations at 2.11 Å, -1.31 e"], "bottom": ["1 NH3 on 1 cation at 2.39 Å, +0.05 e", "1 O on 2 cations at 2.05 Å, -1.29 e", "4 O on 3 cations at 2.11 Å, -1.31 e"]}, "cell_A": [[5.209, 0.0, 0.0], [0.0, 6.726, 0.0], [0.0, 0.0, 32.0]], "fractional_positions": {"H": "0.1952 0.4342 0.7810; 0.0118 0.2690 0.7561; 0.9668 0.5051 0.7494; 0.4660 0.4950 0.2506; 0.5113 0.7310 0.2438; 0.6946 0.5653 0.2190", "N": "0.1086 0.4004 0.7535; 0.6079 0.5995 0.2465", "O": "0.5884 0.5830 0.7477; 0.7295 0.1294 0.7201; 0.2617 0.0601 0.7106; 0.8537 0.7994 0.6827; 0.3519 0.6516 0.6795; 0.7607 0.3911 0.6595; 0.2416 0.3233 0.6502; 0.6457 0.0641 0.6239; 0.1415 0.9047 0.6222; 0.7386 0.6439 0.5965; 0.2593 0.5741 0.5872; 0.3450 0.1650 0.5622; 0.8441 0.3190 0.5610; 0.7575 0.9071 0.5348; 0.2396 0.8385 0.5261; 0.1456 0.4186 0.5003; 0.6457 0.5819 0.4995; 0.7396 0.1620 0.4738; 0.2575 0.0934 0.4651; 0.3439 0.6815 0.4389; 0.8450 0.8355 0.4377; 0.7592 0.4263 0.4127; 0.2387 0.3565 0.4034; 0.6416 0.0957 0.3776; 0.1456 0.9363 0.3760; 0.7414 0.6772 0.3497; 0.2604 0.6093 0.3404; 0.8519 0.3490 0.3204; 0.3532 0.2011 0.3172; 0.7613 0.9404 0.2892; 0.2291 0.8711 0.2798; 0.0879 0.4173 0.2522", "Hf": "0.5402 0.8382 0.7159; 0.0383 0.6103 0.6425; 0.5408 0.3503 0.6011; 0.0385 0.1285 0.5224; 0.5384 0.8720 0.4775; 0.0407 0.6502 0.3988; 0.5382 0.3901 0.3574; 0.0399 0.1623 0.2840", "Zr": "0.4664 0.3551 0.7076; 0.9687 0.0966 0.6652; 0.4571 0.8735 0.5845; 0.9569 0.6132 0.5385; 0.4569 0.3873 0.4614; 0.9570 0.1269 0.4154; 0.4685 0.9038 0.3346; 0.9660 0.6454 0.2923"}}, "run_times": ["a crystal's r²SCAN+rVV10 relaxation in VASP, with steps from PET-MAD (12 atoms): 255 s on 16 vCPUs (AMD EPYC).", "a search of the faces with the learned potential PET-MAD, 6 runs (48 to 56 atoms): 167 to 491 s each on 16 vCPUs (AMD EPYC, Intel Xeon).", "a film's r²SCAN+rVV10 relaxation in VASP, with steps from PET-MAD, 12 runs (48 to 56 atoms): 436 to 1,293 s each on 16 vCPUs (AMD EPYC, Intel Xeon).", "relaxations with the learned potential PET-MAD, 4 runs (48 to 56 atoms): 31 to 52 s each on 8 vCPUs (AMD EPYC).", "a film's single points in VASP, in r²SCAN+rVV10, r²SCAN, PBEsol and the LDA, with Bader's charges by critic2, 2 runs (48 to 56 atoms): 437 to 779 s each on 16 vCPUs (AMD EPYC, Intel Xeon).", "a film's one-shot HSE06 single point in VASP, after one in r²SCAN+rVV10, 2 runs (48 to 56 atoms): 672 to 1,029 s each on 16 vCPUs (AMD EPYC).", "a film's HSE06 single point in VASP, after one in r²SCAN+rVV10, 2 runs (48 to 56 atoms): 4,699 to 4,838 s each on 32 vCPUs (Intel Xeon).", "a crystal's single points in VASP, in r²SCAN+rVV10, r²SCAN, PBEsol and the LDA, with Bader's charges by critic2 (12 atoms): 119 s on 8 vCPUs (Intel Xeon).", "a crystal's one-shot HSE06 single point in VASP, after one in r²SCAN+rVV10, 2 runs (12 atoms): 100 to 210 s each on 8 vCPUs (AMD EPYC, Intel Xeon).", "a crystal's HSE06 single point in VASP, after one in r²SCAN+rVV10 (12 atoms): 904 s on 16 vCPUs (AMD EPYC).", "a crystal's single points in VASP, in r²SCAN+rVV10, r²SCAN, PBEsol and the LDA, with Bader's charges by critic2 (12 atoms): 322 s on 16 vCPUs (AMD EPYC).", "a crystal's HSE06 single point in VASP, after one in r²SCAN+rVV10 (12 atoms): 929 s on 32 vCPUs (AMD EPYC).", "a molecule's r²SCAN+rVV10 relaxation in VASP, and its single points in the other functionals (4 atoms): 344 s on 16 vCPUs (Intel Xeon)."]}